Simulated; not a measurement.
{"formula": "Y4MgZn3", "space_group": "Pmmm", "property": "Bader charges", "method": {"name": "r²SCAN, with Bader's analysis of the density", "program": "our DFT code", "known_error": "In our tests on over 100 crystals, our DFT code's and VASP's mean charges of an element differed by 0.01 e in the median, and by about 0.3 e at most, in perchlorates, where our DFT code's match a calculation with all the electrons."}, "notes": ["Sites are numbered by element in the order of the structure's list, and are given only where an element's atoms differ by 0.05 e or more.", "A Bader charge is not an oxidation state: in a salt it's usually smaller, and in an alloy it also counts how the atoms share the space.", "Our own script averages the atoms' charges, and gives any maximum of the density on a bond between two like atoms of a non-metal or metalloid to those atoms.", "Electrons between the atoms, as in an electride, count as an atom's unless the density has a maximum there."], "structure": {"cell": {"a": 3.631, "b": 5.124, "c": 10.224}, "sites": [["Y", "1a", 0, 0, 0], ["Y", "1c", 0, 0, 0.5], ["Y", "2r", 0, 0.5, 0.2627], ["Mg", "1f", 0.5, 0.5, 0], ["Zn", "1h", 0.5, 0.5, 0.5], ["Zn", "2s", 0.5, 0, 0.2418]], "relaxed_in": "r²SCAN", "starting_structure": "a calculated one from the Alexandria database"}, "values": {"mean_charges_e": {"Y": 1.37, "Mg": -0.26, "Zn": -1.74}, "charges_of_unlike_sites_e": {"Y1": 1.22, "Y2": 1.48, "Y3": 1.39, "Zn1": -1.63, "Zn2": -1.79}, "mean_basin_volumes_Å3": {"Y": 19.0, "Mg": 21.9, "Zn": 30.8}}, "ground_state": {"method": "r²SCAN", "program": "our DFT code", "energy_above_hull_meV_per_atom": 16, "magnetic_order": "none"}, "run_times": {"this_property": ["Our DFT code, r²SCAN single point with Bader charges (8 atoms, 448 k-points): 25 s on 4 vCPUs (AMD EPYC)."]}}